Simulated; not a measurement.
{"material": "ZnPS₃ on SnSb₂Te₄", "family": "stacked monolayers of unlike semiconductors", "design": {"first": "SnSb2Te4", "second": "ZnPS3"}, "what": "The band offsets of one monolayer on another. The barrier for an electron is the second sheet's conduction edge less the first's, and for a hole the first's valence edge less the second's. Where a sheet's two faces are of different elements, the one named last faces the other sheet. A polar sheet's free structure may be given either way up. No sheet's stability was tested. Structures are Cartesian, in Å.", "method": "Each free sheet is relaxed in r²SCAN+rVV10 within its structure type, after a rough relaxation in PBEsol. Its band edges against the vacuum are HSE06's, with r²SCAN's shift by spin–orbit coupling. A slightly strained common cell, relaxed in r²SCAN+rVV10, adds the dipole that joining makes. It stands for a twisted or incommensurate stack, on which the spacing and binding depend. The sheets' mixing of states and screening of each other are left out, as are excitons, and an alloy is one ordered cell. All is in VASP, without spin polarisation.", "check_against_measurements": {"summary": "No barrier for electrons was scored against a measurement in this family. Five between dichalcogenides of Mo, W or Pt were missed by 0.07 eV on average (Baranowski 2017, Li 2021, Catanzaro 2023, Zhao 2024, Zhang 2025). The one that was found for another sheet, from MoS₂ into BN, is converted from two measurements for holes that disagree (Xing 2020, Huberich 2026), and the calculation is 1.3 eV under their mean. The barrier for holes failed its check, mostly through doubtful measurements that it missed by up to 2.8 eV, as from WSe₂ into SnS₂ (Zribi 2019). It was 0.4 to 0.5 eV too small into BN from three dichalcogenides (Ulstrup 2019, Sushko 2020, Magorrian 2022), and 0.4 too large from MoSe₂ into PbI₂ (Xiao 2020). From WS₂ into GaS it is 0.97 eV, against 0.58 for stoichiometric GaS and 0.92 for a sulphur-poor film (Lu 2021). The least change below is a guess from those misses. No binding energy was checked.", "properties": {"barrier for electrons": {"bar": "unchecked", "least_change_taken_as_resolved": "0.6 eV"}}, "failed": {"barrier for holes": "an error in a change of 1.12 eV, against a bar of 0.35 and 1.07 for predicting no change, mostly through three doubtful measurements among nine"}}, "first": {"name": "SnSb2Te4", "formula": "SnSb2Te4", "structure_type": "seven planes, like GeBi₂Te₄", "edges_against_the_facing_vacuum_eV": {"r2SCAN": {"valence": -5.018, "conduction": -4.162}, "HSE06": {"valence": -5.117, "conduction": -4.16}, "HSE06_with_spin_orbit_shift": {"valence": -5.003, "conduction": -4.419}}, "edges_in_this_cell's_zone": ["0.12 Å⁻¹ from Γ", "Γ"], "gap_eV": 0.585, "least_direct_gap_eV": 0.7, "vacuum_rise_from_far_to_facing_side_eV": 0.0, "before_relaxing": {"symbols": ["Sn", "Te", "Te", "Sb", "Sb", "Te", "Te"], "cell": [[4.36111, 0.0, 0.0], [-2.180555, 3.776832, 0.0], [0.0, 0.0, 25.060336]], "positions": [[0.0, 0.0, 12.530168], [0.0, 2.517888, 10.63714], [2.180555, 1.258944, 14.423196], [2.180555, 1.258944, 8.655442], [-0.0, 2.517888, 16.404894], [0.0, 0.0, 7.0], [0.0, 0.0, 18.060336]]}, "relaxed": {"symbols": ["Sn", "Te", "Te", "Sb", "Sb", "Te", "Te"], "cell": [[4.321106, 0.0, 0.0], [-2.160553, 3.742188, 0.0], [0.0, 0.0, 25.060537]], "positions": [[0.0, 0.0, 12.530268], [-0.0, 2.494792, 10.636823], [2.160553, 1.247396, 14.423714], [2.160553, 1.247396, 8.658553], [-0.0, 2.494792, 16.401983], [0.0, 0.0, 7.0], [0.0, 0.0, 18.060537]]}}, "second": {"name": "ZnPS3", "formula": "ZnPS3", "structure_type": "a honeycomb of cations around pairs of P, like FePS₃", "edges_against_the_facing_vacuum_eV": {"r2SCAN": {"valence": -6.322, "conduction": -3.535}, "HSE06": {"valence": -6.744, "conduction": -3.314}, "HSE06_with_spin_orbit_shift": {"valence": -6.748, "conduction": -3.318}}, "edges_in_this_cell's_zone": ["K", "Γ"], "gap_eV": 3.43, "least_direct_gap_eV": 3.683, "vacuum_rise_from_far_to_facing_side_eV": 0.0, "before_relaxing": {"symbols": ["Zn", "P", "S", "Zn", "P", "S", "S", "S", "S", "S"], "cell": [[6.01046, -0.0, 0.0], [-3.00523, 5.205211, 0.0], [0.0, 0.0, 17.233791]], "positions": [[-0.002636, 3.471663, 8.616895], [-0.002636, 0.001522, 7.511393], [1.977072, 0.001522, 7.0], [3.002595, 1.736592, 8.616895], [3.002595, 5.206733, 9.722397], [3.992448, 3.492256, 10.233791], [0.987218, 1.715998, 10.233791], [1.022887, 5.206733, 10.233791], [2.012741, 3.492256, 7.0], [-0.992489, 1.715998, 7.0]]}, "relaxed": {"symbols": ["Zn", "P", "S", "Zn", "P", "S", "S", "S", "S", "S"], "cell": [[5.941912, 0.0, 0.0], [-2.970956, 5.145847, 0.0], [0.0, 0.0, 17.199653]], "positions": [[-0.002606, 3.432069, 8.599826], [5.939306, 0.001505, 7.505527], [1.957733, 0.001505, 6.999999], [2.96835, 1.716787, 8.599826], [5.939306, 0.001505, 9.694125], [3.948519, 3.449649, 10.199653], [0.977563, 1.699208, 10.199653], [3.978968, 0.001505, 10.199653], [1.988181, 3.449649, 6.999999], [4.959137, 1.699208, 6.999999]]}}, "alignment": "type I, with both carriers lowest in SnSb₂Te₄", "barriers_from_first_into_second_eV": {"electron": 1.078, "hole": 1.767}, "stack": {"principal_strains": [[0.0199, 0.0199], [-0.0188, -0.0188]], "spacing_A": 3.644, "rigid_binding_meV_per_A2": 13.61, "rise_of_second_sheet_by_the_dipole_eV": -0.023, "before_relaxing": {"symbols": ["Sn", "Te", "Te", "Sb", "Sb", "Te", "Te", "Sn", "Te", "Te", "Sb", "Sb", "Te", "Te", "Sn", "Te", "Te", "Sb", "Sb", "Te", "Te", "Sn", "Te", "Te", "Sb", "Sb", "Te", "Te", "Sn", "Te", "Te", "Sb", "Sb", "Te", "Te", "Sn", "Te", "Te", "Sb", "Sb", "Te", "Te", "Sn", "Te", "Te", "Sb", "Sb", "Te", "Te", "Zn", "P", "S", "Zn", "P", "S", "S", "S", "S", "S", "Zn", "P", "S", "Zn", "P", "S", "S", "S", "S", "S", "Zn", "P", "S", "Zn", "P", "S", "S", "S", "S", "S", "Zn", "P", "S", "Zn", "P", "S", "S", "S", "S", "S"], "cell": [[11.660382, 0.0, 0.0], [-5.830191, 10.098186, 0.0], [0.0, 0.0, 31.752191]], "positions": [[7.49596, 1.442598, 12.530268], [4.997307, 0.961732, 10.636823], [5.830191, 3.366062, 14.423714], [5.830191, 3.366062, 8.658553], [4.997307, 0.961732, 16.401983], [7.49596, 1.442598, 7.0], [7.49596, 1.442598, 18.060537], [6.663075, 5.770392, 12.530268], [4.164422, 5.289526, 10.636823], [4.997307, 7.693856, 14.423714], [4.997307, 7.693856, 8.658553], [4.164422, 5.289526, 16.401983], [6.663075, 5.770392, 7.0], [6.663075, 5.770392, 18.060537], [3.331538, 2.885196, 12.530268], [0.832884, 2.40433, 10.636823], [1.665769, 4.80866, 14.423714], [1.665769, 4.80866, 8.658553], [0.832884, 2.40433, 16.401983], [3.331538, 2.885196, 7.0], [3.331538, 2.885196, 18.060537], [0.0, 0.0, 12.530268], [3.331538, 9.61732, 10.636823], [9.994613, 1.923464, 14.423714], [9.994613, 1.923464, 8.658553], [3.331538, 9.61732, 16.401983], [0.0, 0.0, 7.0], [0.0, 0.0, 18.060537], [2.498653, 7.21299, 12.530268], [-0.0, 6.732124, 10.636823], [0.832884, 9.136454, 14.423714], [0.832884, 9.136454, 8.658553], [-0.0, 6.732124, 16.401983], [2.498653, 7.21299, 7.0], [2.498653, 7.21299, 18.060537], [-0.832884, 4.327794, 12.530268], [8.328844, 3.846928, 10.636823], [-2.498653, 6.251258, 14.423714], [-2.498653, 6.251258, 8.658553], [8.328844, 3.846928, 16.401983], [-0.832884, 4.327794, 7.0], [-0.832884, 4.327794, 18.060537], [-1.665769, 8.655588, 12.530268], [-4.164422, 8.174722, 10.636823], [2.498653, 0.480866, 14.423714], [2.498653, 0.480866, 8.658553], [-4.164422, 8.174722, 16.401983], [-1.665769, 8.655588, 7.0], [-1.665769, 8.655588, 18.060537], [0.312557, 3.537539, 23.152364], [6.142748, 0.171476, 24.246663], [8.096104, 3.554787, 24.752191], [9.057844, 1.854507, 23.152364], [6.142748, 0.171476, 22.058065], [10.04946, 0.171476, 21.552537], [-1.640798, 3.554787, 21.552537], [7.104488, 1.837258, 21.552537], [-0.649183, 1.837258, 24.752191], [8.066228, 0.171476, 24.752191], [6.142748, 3.537539, 23.152364], [0.312557, 0.171476, 24.246663], [2.265913, 3.554787, 24.752191], [3.227653, 1.854507, 23.152364], [0.312557, 0.171476, 22.058065], [4.219269, 0.171476, 21.552537], [4.189393, 3.554787, 21.552537], [1.274297, 1.837258, 21.552537], [5.181008, 1.837258, 24.752191], [2.236037, 0.171476, 24.752191], [-2.602539, 8.586632, 23.152364], [3.227653, 5.220569, 24.246663], [5.181008, 8.60388, 24.752191], [6.142748, 6.9036, 23.152364], [3.227653, 5.220569, 22.058065], [7.134364, 5.220569, 21.552537], [-4.555894, 8.60388, 21.552537], [4.189392, 6.886351, 21.552537], [-3.564278, 6.886351, 24.752191], [5.151132, 5.220569, 24.752191], [3.227652, 8.586632, 23.152364], [-2.602538, 5.220569, 24.246663], [-0.649183, 8.60388, 24.752191], [0.312557, 6.9036, 23.152364], [-2.602538, 5.220569, 22.058065], [1.304173, 5.220569, 21.552537], [1.274297, 8.60388, 21.552537], [-1.640798, 6.886351, 21.552537], [2.265913, 6.886351, 24.752191], [-0.679058, 5.220569, 24.752191]]}, "relaxed": {"symbols": ["Sn", "Te", "Te", "Sb", "Sb", "Te", "Te", "Sn", "Te", "Te", "Sb", "Sb", "Te", "Te", "Sn", "Te", "Te", "Sb", "Sb", "Te", "Te", "Sn", "Te", "Te", "Sb", "Sb", "Te", "Te", "Sn", "Te", "Te", "Sb", "Sb", "Te", "Te", "Sn", "Te", "Te", "Sb", "Sb", "Te", "Te", "Sn", "Te", "Te", "Sb", "Sb", "Te", "Te", "Zn", "P", "S", "Zn", "P", "S", "S", "S", "S", "S", "Zn", "P", "S", "Zn", "P", "S", "S", "S", "S", "S", "Zn", "P", "S", "Zn", "P", "S", "S", "S", "S", "S", "Zn", "P", "S", "Zn", "P", "S", "S", "S", "S", "S"], "cell": [[11.660382, 0.0, 0.0], [-5.830191, 10.098186, 0.0], [0.0, 0.0, 31.864957]], "positions": [[7.496939, 1.443422, 12.486208], [4.996925, 0.962079, 10.589862], [5.832322, 3.366897, 14.379533], [5.831963, 3.367188, 8.623425], [4.995592, 0.955751, 16.342935], [7.496748, 1.442669, 7.000149], [7.504375, 1.432061, 17.959803], [6.663053, 5.770467, 12.485552], [4.165838, 5.290547, 10.589583], [5.000842, 7.691306, 14.377855], [4.998015, 7.694817, 8.622793], [4.16141, 5.294024, 16.344592], [6.66414, 5.771173, 7.000251], [6.655831, 5.781049, 17.963017], [3.332343, 2.886221, 12.484669], [0.833053, 2.404092, 10.590586], [1.664687, 4.808408, 14.376343], [1.667055, 4.808577, 8.623033], [0.84081, 2.404795, 16.346659], [3.331856, 2.886168, 7.000423], [3.321384, 2.879397, 17.970251], [0.000189, 0.000176, 12.485135], [3.333653, 9.617561, 10.58979], [9.991672, 1.923061, 14.37974], [9.994714, 1.924058, 8.62376], [3.328626, 9.618298, 16.346154], [0.000956, 0.000484, 7.0], [0.005902, 0.001411, 17.974146], [2.500104, 7.212961, 12.483612], [0.000541, 6.733055, 10.591371], [0.83625, 9.139813, 14.37823], [0.833843, 9.137833, 8.62338], [0.001301, 6.731322, 16.352296], [2.49961, 7.213783, 7.000861], [2.496293, 7.209963, 17.97855], [-0.831379, 4.328496, 12.484082], [8.32986, 3.846798, 10.588231], [-2.498543, 6.251282, 14.379651], [-2.498277, 6.250879, 8.623737], [8.333295, 3.851409, 16.338365], [-0.831658, 4.32846, 7.000805], [-0.825511, 4.340062, 17.971138], [-1.664461, 8.656798, 12.481602], [-4.163451, 8.176648, 10.590933], [2.499094, 0.483982, 14.37899], [2.499645, 0.48168, 8.622794], [-4.164209, 8.175493, 16.346327], [-1.665001, 8.656131, 7.000985], [-1.662932, 8.654906, 17.976627], [0.308, 3.524103, 23.235171], [6.141021, 0.17096, 24.330399], [8.087688, 3.53953, 24.864957], [9.057468, 1.858287, 23.242905], [6.138963, 0.174892, 22.134571], [10.017937, 0.169436, 21.61603], [-1.634973, 3.525147, 21.625786], [7.111916, 1.869087, 21.639567], [-0.659573, 1.854924, 24.849662], [8.088013, 0.168355, 24.847748], [6.136843, 3.524717, 23.249093], [0.313178, 0.171461, 24.318921], [2.253381, 3.538177, 24.847095], [3.228173, 1.858613, 23.234872], [0.310534, 0.170801, 22.118951], [4.192782, 0.179265, 21.615686], [4.209073, 3.537392, 21.624633], [1.283509, 1.857861, 21.598822], [5.166801, 1.853001, 24.860172], [2.258239, 0.171807, 24.841671], [-2.610736, 8.573002, 23.233927], [3.228511, 5.223051, 24.325363], [5.170344, 8.586651, 24.848623], [6.143262, 6.907936, 23.2371], [3.229872, 5.224071, 22.128032], [7.108768, 5.211874, 21.638547], [-4.543518, 8.580758, 21.603227], [4.208079, 6.908063, 21.609221], [-3.574983, 6.90703, 24.851364], [5.171849, 5.222929, 24.851736], [3.220886, 8.57482, 23.23465], [-2.599405, 5.219997, 24.333641], [-0.663163, 8.582441, 24.848121], [0.3123, 6.90641, 23.232533], [-2.601984, 5.217324, 22.138502], [1.283884, 5.219593, 21.603497], [1.280521, 8.588831, 21.601074], [-1.629173, 6.899075, 21.602363], [2.251709, 6.907406, 24.846789], [-0.651569, 5.221311, 24.846977]]}}, "run_times": ["r²SCAN+rVV10 relaxation of a free sheet in VASP, on 8×8 k-points (7 atoms): 630 s on 16 vCPUs (AMD EPYC).", "r²SCAN and HSE06 bands of a free sheet in VASP, on 12×12 k-points (7 atoms): 461 s on 16 vCPUs (AMD EPYC).", "r²SCAN bands of a free sheet with spin–orbit coupling in VASP, on 24×24 k-points (7 atoms): 1,059 s on 16 vCPUs (Intel Xeon).", "r²SCAN+rVV10 relaxation of a free sheet in VASP, on 6×6 k-points (10 atoms): 965 s on 16 vCPUs (AMD EPYC).", "r²SCAN and HSE06 bands of a free sheet in VASP, on 6×6 k-points (10 atoms): 198 s on 60 vCPUs (AMD EPYC).", "r²SCAN bands of a free sheet with spin–orbit coupling in VASP, on 6×6 k-points (10 atoms): 126 s on 60 vCPUs (Intel Xeon).", "r²SCAN+rVV10 search for the stack's spacing in VASP, on 2×2 k-points (89 atoms): 2,332 s on 60 vCPUs (Intel Xeon).", "r²SCAN+rVV10 relaxation of the stack in VASP, on 2×2 k-points (89 atoms): 3,429 s on 60 vCPUs (Intel Xeon).", "r²SCAN+rVV10 energy and dipole of the stack in VASP, on 2×2 k-points (89 atoms): 961 s on 60 vCPUs (AMD EPYC).", "r²SCAN+rVV10 energy and dipole of the stack's lower sheet in VASP, on 2×2 k-points (49 atoms): 587 s on 60 vCPUs (AMD EPYC).", "r²SCAN+rVV10 energy and dipole of the stack's upper sheet in VASP, on 2×2 k-points (40 atoms): 333 s on 60 vCPUs (AMD EPYC)."]}